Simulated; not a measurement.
{"formula": "CaMgMnCl6", "space_group": "P4_2nm", "property": "Bader charges", "method": {"name": "r²SCAN+U (U = 1.7 eV on Mn), with Bader's analysis of the density", "program": "our DFT code", "known_error": "In our tests on over 100 crystals, our DFT code's and VASP's mean charges of an element differed by 0.01 e in the median, and by about 0.3 e at most, in perchlorates, where our DFT code's match a calculation with all the electrons."}, "notes": ["A Bader charge is not an oxidation state: in a salt it's usually smaller, and in an alloy it also counts how the atoms share the space.", "Our own script averages the atoms' charges, and gives any maximum of the density on a bond between two like atoms of a non-metal or metalloid to those atoms.", "The remaining notes are on the crystal's structure and ground state.", "In our tests on five chlorides and bromides, the gap in r²SCAN with a U was up to 1.5 eV too narrow.", "r²SCAN+U can choose the wrong magnetic order, or give one to a crystal that really has none."], "values": {"mean_charges_e": {"Ca": 1.61, "Mg": 1.75, "Mn": 1.48, "Cl": -0.81}, "mean_basin_volumes_Å3": {"Ca": 13.1, "Mg": 5.7, "Mn": 11.6, "Cl": 31.4}}, "structure": {"cell": {"a": 6.135, "c": 11.627}, "sites": [["Ca", "2a", 0, 0, 0], ["Mg", "2a", 0, 0, 0.333], ["Mn", "2a", 0, 0, 0.6676], ["Cl", "4c", 0.186, 0.186, 0.4981], ["Cl", "4c", 0.202, 0.202, 0.1783], ["Cl", "4c", 0.2058, 0.2058, 0.8239]], "relaxed_in": "r²SCAN+U (U = 1.7 eV on Mn)", "starting_structure": "a calculated one from the Alexandria database"}, "ground_state": {"method": "r²SCAN+U", "program": "our DFT code", "energy_above_hull_meV_per_atom": 27, "magnetic_order": "antiferromagnetic"}, "run_times": {"this_property": ["Our DFT code, r²SCAN+U single point with Bader charges (36 atoms, 64 k-points, spin-polarised): 3.4 min on 16 vCPUs (Intel Xeon)."]}}